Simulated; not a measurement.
{"formula": "Sr(SCN)2", "space_group": "C2/c", "property": "spin–orbit splittings at the band edges", "method": {"name": "r²SCAN with spin–orbit coupling", "program": "dft", "known_error": "In our tests on 11 semiconductors with no atom heavier than tellurium, r²SCAN's split-off energies were typically 5% under the measured ones (in Carrier and Wei, arXiv:cond-mat/0403409), while its gaps are usually too narrow, and its spin splittings have had only one test against measurement (Sakano et al., arXiv:1205.3005)."}, "notes": ["The bands, and so the gap, were made self-consistent with spin–orbit coupling, with no atom moved.", "The crystal has an inversion, which with time reversal keeps every level twofold, so no band's spins are split.", "Coordinates of k are in the reciprocal axes of the conventional cell.", "The remaining notes are on the crystal's structure and ground state.", "The gap in r²SCAN is typically 20 to 30% too narrow, by our tests."], "values": {"r²SCAN_gap_without_the_coupling_eV": 4.24, "r²SCAN_gap_with_the_coupling_eV": 4.24, "valence_top_at": "near k = (0.72, 0, −0.44)", "conduction_bottom_at": "near k = (0, 0.5, 0)", "valence_spin_splitting_meV": 0, "valence_spin_splitting_coefficient_α_eV_Å": 0, "conduction_spin_splitting_meV": 0, "conduction_spin_splitting_coefficient_α_eV_Å": 0}, "structure": {"cell": {"a": 10.011, "b": 6.614, "c": 8.126, "beta": 90.44}, "sites": [["Sr", "4e", 0, 0.095, 0.25], ["C", "8f", 0.1182, 0.3594, 0.8957], ["N", "8f", 0.0593, 0.2187, 0.9467], ["S", "8f", 0.2012, 0.4503, 0.3228]], "relaxed_in": "r²SCAN", "starting_structure": "a measured one from the Crystallography Open Database"}, "ground_state": {"method": "r²SCAN", "program": "dft", "energy_above_hull_meV_per_atom": 144, "magnetic_order": "none"}, "notes_on_the_results": {"notes": ["Without the coupling, neither edge is a threefold level that lies clear of the other bands, so no split-off energy is given."]}, "run_times": {"this_property": ["r²SCAN+SOC single point with band energies (14 atoms, 45 k-points, with a search for the band edges): 3.5 min on 16 vCPUs (AMD EPYC)."]}}